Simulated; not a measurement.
{"material": "amorphous Al₀.₈B₀.₂O₁.₀₉N₀.₂₇ on GaN", "family": "amorphous insulators on GaN and silicon carbide", "design": {"channel": "GaN", "host": "Al", "guest": "B", "share": 0.2, "nitrogen": 0.2}, "what": "one periodic stack of amorphous Al₀.₈B₀.₂O₁.₀₉N₀.₂₇ and GaN(0001), with two interfaces", "formula": "Al48Ga120B12H18N138O72", "method": "Quenched from the melt with the learned potential PET-MAD, and partly relaxed in r²SCAN with the channel's inner planes held. The barriers use this stack's line-up, HSE06 edges for the channel, and dielectric-dependent PBE0 edges for the vibrating glass. The channel is two mirrored halves, whose backs are capped with hydrogen and face each other across a gap.", "check_against_measurements": {"summary": "Barriers for holes were compared with 18 photoemission values from three groups, mostly of simple oxides on GaN. A change of insulator within one group's values was 0.63 eV off, against 1.03 eV for predicting no change, but among the metal oxides alone it was hardly better than predicting no change. Barriers for electrons failed the same check (1.6 eV off, no better than no change), and oxynitrides, the interface's own dipole and the other properties are unchecked.", "properties": {"barrier for holes": {"bar": "missed, with an error in a change of 0.63 eV, where 0.5 was allowed and predicting no change gives 1.03", "least_change_taken_as_resolved": "0.65 eV"}}, "failed": {"barrier for electrons": "an error in a change of 1.63 eV, against a bar of 0.50 and 1.60 for predicting no change"}}, "known_limit": "Against 12 measured cases on GaN and SiC, ten of this method's conduction edges were within about 0.8 eV, as often high as low. MgO's was about 3 eV too low, and that of an oxide of Al and Ti 1.5 eV too high. So a change in the barrier for electrons between insulators was no better than predicting none.", "caveats": ["By our own rule, a cell is partly crystallised if its cations' strongest Bragg peak is over half a perfect crystal's. Glassy ones have 0.15 to 0.4 of it, and some lie between.", "The hybrid's gaps of these glasses can miss those of real films by about 2 eV either way. Silica's is 9.9 eV against a measured 8.9 (Afanas'ev and Stesmans, 2000), and MgO's barriers on GaN are 2.3 eV for holes and 0.1 for electrons, against a measured 1.2 and 2.8 (Supardan and colleagues, 2019)."], "against_photoemission": "This very pair wasn't compared. In the check's Al₂O₃ on GaN, the insulator's conduction edge over the channel's valence edge is 0.13 eV above the median of 3 series of measurements (whose values span 0.8 eV), and the barrier for holes is within 0.1 eV of the median of 2 series of measurements (whose values span 0.8 eV). Nitrogen moves the valence edge, and this design may miss by another amount.", "quench_ps": 13.8, "partly_crystallised": false, "strongest_bragg_peak_of_the_cations": 0.141, "barriers_ev": {"electrons": 2.422, "holes": 0.855}, "r2scan_gap_at_one_k_point_ev": 1.778, "largest_force_left_ev_angstrom": 0.161, "structure_from_learned_potential": {"lattice_angstrom": [[9.567, 5.524, 0.0], [-9.567, 5.524, 0.0], [0.0, 0.0, 47.046]], "sites_fractional": [["Ga", 0.0103, 0.5174, 0.5946], ["Ga", 0.1742, 0.8437, 0.5958], ["Ga", 0.9845, 0.9943, 0.5961], ["Ga", 0.1595, 0.3276, 0.5973], ["Ga", 0.3339, 0.6763, 0.5949], ["Ga", 0.3313, 0.1693, 0.5962], ["Ga", 0.503, 0.5001, 0.6008], ["Ga", 0.6697, 0.8402, 0.5966], ["Ga", 0.5038, 0.0116, 0.5951], ["Ga", 0.6751, 0.3491, 0.6005], ["Ga", 0.8333, 0.6722, 0.589], ["Ga", 0.8337, 0.1723, 0.594], ["N", 0.1722, 0.6783, 0.5802], ["N", 0.3357, 0.0066, 0.5817], ["N", 0.1594, 0.1622, 0.583], ["N", 0.3338, 0.501, 0.5856], ["N", 0.5035, 0.8429, 0.5823], ["N", 0.5025, 0.3353, 0.584], ["N", 0.6651, 0.6694, 0.5829], ["N", 0.8287, 0.0057, 0.5801], ["N", 0.6711, 0.1809, 0.5828], ["N", 0.8373, 0.5072, 0.5825], ["N", 0.0032, 0.8377, 0.5831], ["N", 0.0019, 0.3438, 0.5832], ["Ga", 0.1679, 0.6683, 0.5399], ["Ga", 0.3341, 0.0011, 0.5408], ["Ga", 0.166, 0.1662, 0.5414], ["Ga", 0.334, 0.4997, 0.5425], ["Ga", 0.5008, 0.8352, 0.5411], ["Ga", 0.501, 0.3335, 0.5424], ["Ga", 0.6637, 0.6664, 0.5408], ["Ga", 0.8323, 0.0002, 0.5399], ["Ga", 0.667, 0.1689, 0.5414], ["Ga", 0.8327, 0.4982, 0.5405], ["Ga", 0.0025, 0.8357, 0.5404], ["Ga", 0.0008, 0.3345, 0.5411], ["N", 0.0, 0.5, 0.5276], ["N", 0.1667, 0.8333, 0.5276], ["N", 0.0, 0.0, 0.5276], ["N", 0.1667, 0.3333, 0.5276], ["N", 0.3333, 0.6667, 0.5276], ["N", 0.3333, 0.1667, 0.5276], ["N", 0.5, 0.5, 0.5276], ["N", 0.6667, 0.8333, 0.5276], ["N", 0.5, 0.0, 0.5276], ["N", 0.6667, 0.3333, 0.5276], ["N", 0.8333, 0.6667, 0.5276], ["N", 0.8333, 0.1667, 0.5276], ["Ga", 0.0, 0.5, 0.486], ["Ga", 0.1667, 0.8333, 0.486], ["Ga", 0.0, 0.0, 0.486], ["Ga", 0.1667, 0.3333, 0.486], ["Ga", 0.3333, 0.6667, 0.486], ["Ga", 0.3333, 0.1667, 0.486], ["Ga", 0.5, 0.5, 0.486], ["Ga", 0.6667, 0.8333, 0.486], ["Ga", 0.5, 0.0, 0.486], ["Ga", 0.6667, 0.3333, 0.486], ["Ga", 0.8333, 0.6667, 0.486], ["Ga", 0.8333, 0.1667, 0.486], ["N", 0.1667, 0.6667, 0.4724], ["N", 0.3333, 1.0, 0.4724], ["N", 0.1667, 0.1667, 0.4724], ["N", 0.3333, 0.5, 0.4724], ["N", 0.5, 0.8333, 0.4724], ["N", 0.5, 0.3333, 0.4724], ["N", 0.6667, 0.6667, 0.4724], ["N", 0.8333, 1.0, 0.4724], ["N", 0.6667, 0.1667, 0.4724], ["N", 0.8333, 0.5, 0.4724], ["N", 0.0, 0.8333, 0.4724], ["N", 1.0, 0.3333, 0.4724], ["Ga", 0.1667, 0.6667, 0.4308], ["Ga", 0.3333, 1.0, 0.4308], ["Ga", 0.1667, 0.1667, 0.4308], ["Ga", 0.3333, 0.5, 0.4308], ["Ga", 0.5, 0.8333, 0.4308], ["Ga", 0.5, 0.3333, 0.4308], ["Ga", 0.6667, 0.6667, 0.4308], ["Ga", 0.8333, 1.0, 0.4308], ["Ga", 0.6667, 0.1667, 0.4308], ["Ga", 0.8333, 0.5, 0.4308], ["Ga", 0.0, 0.8333, 0.4308], ["Ga", 1.0, 0.3333, 0.4308], ["N", 0.0, 0.5, 0.4172], ["N", 0.1667, 0.8333, 0.4172], ["N", 0.0, 0.0, 0.4172], ["N", 0.1667, 0.3333, 0.4172], ["N", 0.3333, 0.6667, 0.4172], ["N", 0.3333, 0.1667, 0.4172], ["N", 0.5, 0.5, 0.4172], ["N", 0.6667, 0.8333, 0.4172], ["N", 0.5, 0.0, 0.4172], ["N", 0.6667, 0.3333, 0.4172], ["N", 0.8333, 0.6667, 0.4172], ["N", 0.8333, 0.1667, 0.4172], ["Ga", 0.0, 0.5, 0.3756], ["Ga", 0.1667, 0.8333, 0.3756], ["Ga", 0.0, 0.0, 0.3756], ["Ga", 0.1667, 0.3333, 0.3756], ["Ga", 0.3333, 0.6667, 0.3756], ["Ga", 0.3333, 0.1667, 0.3756], ["Ga", 0.5, 0.5, 0.3756], ["Ga", 0.6667, 0.8333, 0.3756], ["Ga", 0.5, 0.0, 0.3756], ["Ga", 0.6667, 0.3333, 0.3756], ["Ga", 0.8333, 0.6667, 0.3756], ["Ga", 0.8333, 0.1667, 0.3756], ["N", 0.1667, 0.6667, 0.362], ["N", 0.3333, 1.0, 0.362], ["N", 0.1667, 0.1667, 0.362], ["N", 0.3333, 0.5, 0.362], ["N", 0.5, 0.8333, 0.362], ["N", 0.5, 0.3333, 0.362], ["N", 0.6667, 0.6667, 0.362], ["N", 0.8333, 1.0, 0.362], ["N", 0.6667, 0.1667, 0.362], ["N", 0.8333, 0.5, 0.362], ["N", 0.0, 0.8333, 0.362], ["N", 1.0, 0.3333, 0.362], ["H", 0.3333, 1.0, 0.3403], ["H", 0.1667, 0.1667, 0.3403], ["H", 0.3333, 0.5, 0.3403], ["H", 0.5, 0.8333, 0.3403], ["H", 0.6667, 0.6667, 0.3403], ["H", 0.6667, 0.1667, 0.3403], ["H", 0.8333, 0.5, 0.3403], ["H", 0.0, 0.8333, 0.3403], ["H", 1.0, 0.3333, 0.3403], ["Ga", 0.0009, 0.4967, 0.0018], ["Ga", 0.1685, 0.8283, 0.0011], ["Ga", 0.0044, 0.9914, 0.9977], ["Ga", 0.1678, 0.3355, 0.0019], ["Ga", 0.3367, 0.6656, 0.997], ["Ga", 0.3305, 0.1673, 0.9968], ["Ga", 0.5028, 0.4971, 0.0029], ["Ga", 0.667, 0.8287, 0.0009], ["Ga", 0.5074, 0.9973, 0.9995], ["Ga", 0.6698, 0.3223, 0.9995], ["Ga", 0.8357, 0.6591, 0.0], ["Ga", 0.8409, 0.1626, 0.0031], ["N", 0.1706, 0.6623, 0.014], ["N", 0.3377, 0.002, 0.0108], ["N", 0.1647, 0.1632, 0.0127], ["N", 0.337, 0.5016, 0.014], ["N", 0.5003, 0.829, 0.0137], ["N", 0.5017, 0.3258, 0.0122], ["N", 0.6708, 0.6637, 0.0142], ["N", 0.8382, 0.9916, 0.0132], ["N", 0.6709, 0.1609, 0.0147], ["N", 0.8315, 0.4923, 0.0141], ["N", 0.0004, 0.8274, 0.0141], ["N", 0.0025, 0.3331, 0.0154], ["Ga", 0.168, 0.6661, 0.0552], ["Ga", 0.3344, 0.001, 0.0541], ["Ga", 0.1662, 0.1654, 0.0546], ["Ga", 0.3337, 0.5015, 0.0553], ["Ga", 0.4993, 0.8323, 0.0549], ["Ga", 0.5001, 0.3313, 0.0547], ["Ga", 0.6679, 0.6668, 0.0555], ["Ga", 0.8344, 0.9981, 0.0551], ["Ga", 0.6668, 0.1661, 0.0557], ["Ga", 0.8328, 0.4991, 0.0554], ["Ga", 0.9997, 0.8328, 0.0551], ["Ga", 0.0005, 0.3338, 0.0562], ["N", 0.0, 0.5, 0.0688], ["N", 0.1667, 0.8333, 0.0688], ["N", 0.0, 0.0, 0.0688], ["N", 0.1667, 0.3333, 0.0688], ["N", 0.3333, 0.6667, 0.0688], ["N", 0.3333, 0.1667, 0.0688], ["N", 0.5, 0.5, 0.0688], ["N", 0.6667, 0.8333, 0.0688], ["N", 0.5, 0.0, 0.0688], ["N", 0.6667, 0.3333, 0.0688], ["N", 0.8333, 0.6667, 0.0688], ["N", 0.8333, 0.1667, 0.0688], ["Ga", 0.0, 0.5, 0.1104], ["Ga", 0.1667, 0.8333, 0.1104], ["Ga", 0.0, 0.0, 0.1104], ["Ga", 0.1667, 0.3333, 0.1104], ["Ga", 0.3333, 0.6667, 0.1104], ["Ga", 0.3333, 0.1667, 0.1104], ["Ga", 0.5, 0.5, 0.1104], ["Ga", 0.6667, 0.8333, 0.1104], ["Ga", 0.5, 0.0, 0.1104], ["Ga", 0.6667, 0.3333, 0.1104], ["Ga", 0.8333, 0.6667, 0.1104], ["Ga", 0.8333, 0.1667, 0.1104], ["N", 0.1667, 0.6667, 0.124], ["N", 0.3333, 1.0, 0.124], ["N", 0.1667, 0.1667, 0.124], ["N", 0.3333, 0.5, 0.124], ["N", 0.5, 0.8333, 0.124], ["N", 0.5, 0.3333, 0.124], ["N", 0.6667, 0.6667, 0.124], ["N", 0.8333, 1.0, 0.124], ["N", 0.6667, 0.1667, 0.124], ["N", 0.8333, 0.5, 0.124], ["N", 0.0, 0.8333, 0.124], ["N", 1.0, 0.3333, 0.124], ["Ga", 0.1667, 0.6667, 0.1656], ["Ga", 0.3333, 1.0, 0.1656], ["Ga", 0.1667, 0.1667, 0.1656], ["Ga", 0.3333, 0.5, 0.1656], ["Ga", 0.5, 0.8333, 0.1656], ["Ga", 0.5, 0.3333, 0.1656], ["Ga", 0.6667, 0.6667, 0.1656], ["Ga", 0.8333, 1.0, 0.1656], ["Ga", 0.6667, 0.1667, 0.1656], ["Ga", 0.8333, 0.5, 0.1656], ["Ga", 0.0, 0.8333, 0.1656], ["Ga", 1.0, 0.3333, 0.1656], ["N", 0.0, 0.5, 0.1792], ["N", 0.1667, 0.8333, 0.1792], ["N", 0.0, 0.0, 0.1792], ["N", 0.1667, 0.3333, 0.1792], ["N", 0.3333, 0.6667, 0.1792], ["N", 0.3333, 0.1667, 0.1792], ["N", 0.5, 0.5, 0.1792], ["N", 0.6667, 0.8333, 0.1792], ["N", 0.5, 0.0, 0.1792], ["N", 0.6667, 0.3333, 0.1792], ["N", 0.8333, 0.6667, 0.1792], ["N", 0.8333, 0.1667, 0.1792], ["Ga", 0.0, 0.5, 0.2208], ["Ga", 0.1667, 0.8333, 0.2208], ["Ga", 0.0, 0.0, 0.2208], ["Ga", 0.1667, 0.3333, 0.2208], ["Ga", 0.3333, 0.6667, 0.2208], ["Ga", 0.3333, 0.1667, 0.2208], ["Ga", 0.5, 0.5, 0.2208], ["Ga", 0.6667, 0.8333, 0.2208], ["Ga", 0.5, 0.0, 0.2208], ["Ga", 0.6667, 0.3333, 0.2208], ["Ga", 0.8333, 0.6667, 0.2208], ["Ga", 0.8333, 0.1667, 0.2208], ["N", 0.1667, 0.6667, 0.2344], ["N", 0.3333, 1.0, 0.2344], ["N", 0.1667, 0.1667, 0.2344], ["N", 0.3333, 0.5, 0.2344], ["N", 0.5, 0.8333, 0.2344], ["N", 0.5, 0.3333, 0.2344], ["N", 0.6667, 0.6667, 0.2344], ["N", 0.8333, 1.0, 0.2344], ["N", 0.6667, 0.1667, 0.2344], ["N", 0.8333, 0.5, 0.2344], ["N", 0.0, 0.8333, 0.2344], ["N", 1.0, 0.3333, 0.2344], ["H", 0.3333, 1.0, 0.2561], ["H", 0.1667, 0.1667, 0.2561], ["H", 0.3333, 0.5, 0.2561], ["H", 0.5, 0.8333, 0.2561], ["H", 0.6667, 0.6667, 0.2561], ["H", 0.6667, 0.1667, 0.2561], ["H", 0.8333, 0.5, 0.2561], ["H", 0.0, 0.8333, 0.2561], ["H", 1.0, 0.3333, 0.2561], ["O", 0.5519, 0.2528, 0.818], ["B", 0.0621, 0.9108, 0.8915], ["Al", 0.9939, 0.7871, 0.9437], ["Al", 0.2164, 0.3195, 0.7178], ["O", 0.3091, 0.5221, 0.6467], ["O", 0.6003, 0.0008, 0.7309], ["O", 0.3721, 0.4164, 0.9128], ["O", 0.5159, 0.0741, 0.6332], ["Al", 0.3495, 0.0907, 0.7207], ["B", 0.687, 0.5515, 0.7724], ["O", 0.1924, 0.5509, 0.9196], ["B", 0.6947, 0.7177, 0.8076], ["O", 0.3096, 0.0901, 0.6842], ["Al", 0.4591, 0.6648, 0.7157], ["O", 0.8255, 0.9177, 0.8753], ["B", 0.1042, 0.7096, 0.7941], ["O", 0.547, 0.484, 0.7615], ["O", 0.8817, 0.593, 0.6803], ["O", 0.4157, 0.9332, 0.6816], ["O", 0.8072, 0.1426, 0.6335], ["O", 0.1139, 0.4171, 0.826], ["Al", 0.3774, 0.2155, 0.8196], ["Al", 0.1676, 0.5286, 0.8587], ["Al", 0.8275, 0.4727, 0.946], ["O", 0.0266, 0.6132, 0.8152], ["B", 0.3261, 0.6412, 0.9285], ["O", 0.1725, 0.6981, 0.6737], ["N", 0.3109, 0.2291, 0.7354], ["O", 0.3392, 0.1592, 0.7841], ["Al", 0.6616, 0.1936, 0.8402], ["Al", 0.1564, 0.0968, 0.9338], ["Al", 0.6165, 0.8685, 0.8222], ["O", 0.7578, 0.1475, 0.8685], ["B", 0.9837, 0.3855, 0.7068], ["Al", 0.9392, 0.4962, 0.66], ["O", 0.8719, 0.9543, 0.7424], ["B", 0.8628, 0.7058, 0.6846], ["O", 0.7749, 0.8238, 0.8271], ["Al", 0.764, 0.1229, 0.7945], ["Al", 0.6606, 0.6473, 0.9498], ["Al", 0.0161, 0.2795, 0.9405], ["O", 0.1378, 0.7908, 0.9632], ["O", 0.5661, 0.0062, 0.9621], ["Al", 0.7254, 0.1456, 0.9442], ["O", 0.0791, 0.1888, 0.9227], ["N", 0.5378, 0.7743, 0.6848], ["O", 0.3155, 0.119, 0.8514], ["Al", 0.9404, 0.9881, 0.7041], ["O", 0.7078, 0.9369, 0.7877], ["B", 0.2741, 0.1975, 0.7654], ["Al", 0.1386, 0.7912, 0.8403], ["Al", 0.3542, 0.0142, 0.6538], ["N", 0.1905, 0.0263, 0.9001], ["Al", 0.1594, 0.3883, 0.6605], ["Al", 0.6842, 0.4691, 0.8751], ["N", 0.8027, 0.2953, 0.8138], ["Al", 0.4283, 0.6941, 0.6522], ["O", 0.5471, 0.4744, 0.6363], ["N", 0.5711, 0.5347, 0.8648], ["O", 0.2996, 0.1337, 0.6345], ["O", 0.5664, 0.8541, 0.8603], ["Al", 0.7094, 0.984, 0.8824], ["O", 0.5008, 0.5013, 0.9632], ["N", 0.5371, 0.188, 0.7308], ["Al", 0.6894, 0.1934, 0.6469], ["O", 0.9471, 0.8349, 0.9087], ["O", 0.6705, 0.1548, 0.6828], ["O", 0.7052, 0.3042, 0.9603], ["O", 0.308, 0.6816, 0.7221], ["O", 0.0316, 0.1181, 0.8308], ["O", 0.2371, 0.3102, 0.681], ["O", 0.7976, 0.4622, 0.9084], ["N", 0.7492, 0.6949, 0.782], ["O", 0.6606, 0.6591, 0.9129], ["Al", 0.5904, 0.9704, 0.6938], ["O", 0.5907, 0.7727, 0.6322], ["Al", 0.2188, 0.159, 0.6649], ["O", 0.9248, 0.8173, 0.7013], ["O", 0.3448, 0.5619, 0.8625], ["O", 0.6672, 0.9949, 0.9182], ["O", 0.6724, 0.309, 0.8685], ["O", 0.8599, 0.3647, 0.718], ["Al", 0.9233, 0.0863, 0.65], ["O", 0.7436, 0.4698, 0.774], ["O", 0.8727, 0.1678, 0.9648], ["O", 0.5596, 0.7242, 0.7473], ["Al", 0.3962, 0.7463, 0.8738], ["N", 0.9784, 0.4584, 0.8677], ["O", 0.2904, 0.5209, 0.7709], ["O", 0.198, 0.8583, 0.6362], ["N", 0.3421, 0.7052, 0.9569], ["N", 0.0095, 0.3923, 0.6768], ["O", 0.6099, 0.4049, 0.6972], ["B", 0.2155, 0.0403, 0.8695], ["O", 0.3237, 0.7443, 0.6318], ["Al", 0.7279, 0.8346, 0.7616], ["O", 0.0471, 0.6841, 0.919], ["O", 0.1568, 0.2038, 0.775], ["Al", 0.9392, 0.9549, 0.844], ["Al", 0.9596, 0.4344, 0.8267], ["Al", 0.1182, 0.2676, 0.8098], ["Al", 0.5385, 0.8496, 0.9412], ["Al", 0.4439, 0.5159, 0.8378], ["O", 0.0457, 0.1626, 0.7209], ["O", 0.6473, 0.7952, 0.9614], ["Al", 0.3334, 0.3749, 0.9472], ["N", 0.2299, 0.7233, 0.861], ["O", 0.3275, 0.3497, 0.8214], ["N", 0.1301, 0.6809, 0.765], ["N", 0.4465, 0.7161, 0.9101], ["O", 0.0412, 0.0551, 0.6714], ["Al", 0.8255, 0.3118, 0.8865], ["O", 0.0376, 0.9613, 0.9587], ["Al", 0.278, 0.7992, 0.7012], ["O", 0.0867, 0.2499, 0.634], ["N", 0.2441, 0.8995, 0.7301], ["N", 0.073, 0.9032, 0.8597], ["B", 0.1888, 0.7237, 0.6444], ["O", 0.8486, 0.6363, 0.87], ["Al", 0.49, 0.3848, 0.7274], ["Al", 0.1453, 0.6488, 0.9451], ["B", 0.1862, 0.8008, 0.7492], ["O", 0.4006, 0.4831, 0.718], ["N", 0.8213, 0.6381, 0.959], ["O", 0.7956, 0.9825, 0.6807], ["O", 0.9413, 0.1968, 0.7834], ["O", 0.6632, 0.1621, 0.7693], ["Al", 0.7876, 0.7453, 0.8864], ["Al", 0.4822, 0.5661, 0.8953], ["O", 0.7424, 0.6793, 0.6685], ["O", 0.055, 0.5959, 0.6317], ["Al", 0.9624, 0.5901, 0.8888], ["O", 0.0987, 0.4125, 0.7264], ["Al", 0.6663, 0.4849, 0.6613], ["O", 0.8715, 0.9299, 0.6294], ["Al", 0.9906, 0.1261, 0.7562], ["Al", 0.6787, 0.3087, 0.79], ["Al", 0.684, 0.2903, 0.7065], ["O", 0.869, 0.2754, 0.9206], ["Al", 0.7002, 0.8133, 0.6628], ["O", 0.3035, 0.2037, 0.9578], ["Al", 0.4676, 0.5907, 0.7739], ["B", 0.5942, 0.1084, 0.7437], ["N", 0.7463, 0.3812, 0.6417], ["O", 0.9927, 0.5002, 0.9616], ["Al", 0.1932, 0.5632, 0.7489], ["N", 0.5395, 0.6647, 0.8106], ["O", 0.1674, 0.8425, 0.8043], ["O", 0.1784, 0.3704, 0.9631], ["O", 0.6204, 0.0333, 0.8217]]}, "structure_after_r2scan": {"lattice_angstrom": [[9.567, 5.524, 0.0], [-9.567, 5.524, 0.0], [0.0, 0.0, 47.046]], "sites_fractional": [["Ga", 0.0091, 0.5169, 0.5944], ["Ga", 0.1732, 0.8432, 0.5957], ["Ga", 0.9867, 0.9966, 0.595], ["Ga", 0.1596, 0.3282, 0.5979], ["Ga", 0.3347, 0.6771, 0.5953], ["Ga", 0.3314, 0.1692, 0.5964], ["Ga", 0.5061, 0.5024, 0.6006], ["Ga", 0.6779, 0.8431, 0.5992], ["Ga", 0.5031, 0.0102, 0.5957], ["Ga", 0.6746, 0.3481, 0.6014], ["Ga", 0.8337, 0.673, 0.5901], ["Ga", 0.8329, 0.1716, 0.5944], ["N", 0.1723, 0.6785, 0.5803], ["N", 0.3358, 0.0064, 0.5819], ["N", 0.1613, 0.1644, 0.5829], ["N", 0.3342, 0.5016, 0.5858], ["N", 0.5064, 0.8431, 0.5833], ["N", 0.5024, 0.3352, 0.5842], ["N", 0.6668, 0.6723, 0.5831], ["N", 0.8298, 0.0082, 0.5797], ["N", 0.6698, 0.1798, 0.5832], ["N", 0.8361, 0.507, 0.5827], ["N", 0.0037, 0.838, 0.5826], ["N", 0.0015, 0.3435, 0.5835], ["Ga", 0.168, 0.6684, 0.54], ["Ga", 0.3342, 0.0012, 0.541], ["Ga", 0.1664, 0.1666, 0.5415], ["Ga", 0.334, 0.4998, 0.5427], ["Ga", 0.5019, 0.8356, 0.5419], ["Ga", 0.5011, 0.3335, 0.5426], ["Ga", 0.6641, 0.6673, 0.5412], ["Ga", 0.8318, 0.0003, 0.54], ["Ga", 0.6669, 0.1688, 0.5418], ["Ga", 0.8323, 0.4984, 0.5408], ["Ga", 0.0021, 0.8351, 0.5404], ["Ga", 0.0006, 0.3342, 0.5414], ["N", 0.0, 0.5, 0.5276], ["N", 0.1667, 0.8333, 0.5276], ["N", 0.0, 0.0, 0.5276], ["N", 0.1667, 0.3333, 0.5276], ["N", 0.3333, 0.6667, 0.5276], ["N", 0.3333, 0.1667, 0.5276], ["N", 0.5, 0.5, 0.5276], ["N", 0.6667, 0.8333, 0.5276], ["N", 0.5, 0.0, 0.5276], ["N", 0.6667, 0.3333, 0.5276], ["N", 0.8333, 0.6667, 0.5276], ["N", 0.8333, 0.1667, 0.5276], ["Ga", 0.0, 0.5, 0.486], ["Ga", 0.1667, 0.8333, 0.486], ["Ga", 0.0, 0.0, 0.486], ["Ga", 0.1667, 0.3333, 0.486], ["Ga", 0.3333, 0.6667, 0.486], ["Ga", 0.3333, 0.1667, 0.486], ["Ga", 0.5, 0.5, 0.486], ["Ga", 0.6667, 0.8333, 0.486], ["Ga", 0.5, 0.0, 0.486], ["Ga", 0.6667, 0.3333, 0.486], ["Ga", 0.8333, 0.6667, 0.486], ["Ga", 0.8333, 0.1667, 0.486], ["N", 0.1667, 0.6667, 0.4724], ["N", 0.3333, 1.0, 0.4724], ["N", 0.1667, 0.1667, 0.4724], ["N", 0.3333, 0.5, 0.4724], ["N", 0.5, 0.8333, 0.4724], ["N", 0.5, 0.3333, 0.4724], ["N", 0.6667, 0.6667, 0.4724], ["N", 0.8333, 1.0, 0.4724], ["N", 0.6667, 0.1667, 0.4724], ["N", 0.8333, 0.5, 0.4724], ["N", 0.0, 0.8333, 0.4724], ["N", 1.0, 0.3333, 0.4724], ["Ga", 0.1667, 0.6667, 0.4308], ["Ga", 0.3333, 1.0, 0.4308], ["Ga", 0.1667, 0.1667, 0.4308], ["Ga", 0.3333, 0.5, 0.4308], ["Ga", 0.5, 0.8333, 0.4308], ["Ga", 0.5, 0.3333, 0.4308], ["Ga", 0.6667, 0.6667, 0.4308], ["Ga", 0.8333, 1.0, 0.4308], ["Ga", 0.6667, 0.1667, 0.4308], ["Ga", 0.8333, 0.5, 0.4308], ["Ga", 0.0, 0.8333, 0.4308], ["Ga", 1.0, 0.3333, 0.4308], ["N", 0.0, 0.5, 0.4172], ["N", 0.1667, 0.8333, 0.4172], ["N", 0.0, 0.0, 0.4172], ["N", 0.1667, 0.3333, 0.4172], ["N", 0.3333, 0.6667, 0.4172], ["N", 0.3333, 0.1667, 0.4172], ["N", 0.5, 0.5, 0.4172], ["N", 0.6667, 0.8333, 0.4172], ["N", 0.5, 0.0, 0.4172], ["N", 0.6667, 0.3333, 0.4172], ["N", 0.8333, 0.6667, 0.4172], ["N", 0.8333, 0.1667, 0.4172], ["Ga", 0.0, 0.5, 0.3756], ["Ga", 0.1667, 0.8333, 0.3756], ["Ga", 0.0, 0.0, 0.3756], ["Ga", 0.1667, 0.3333, 0.3756], ["Ga", 0.3333, 0.6667, 0.3756], ["Ga", 0.3333, 0.1667, 0.3756], ["Ga", 0.5, 0.5, 0.3756], ["Ga", 0.6667, 0.8333, 0.3756], ["Ga", 0.5, 0.0, 0.3756], ["Ga", 0.6667, 0.3333, 0.3756], ["Ga", 0.8333, 0.6667, 0.3756], ["Ga", 0.8333, 0.1667, 0.3756], ["N", 0.1667, 0.6667, 0.362], ["N", 0.3333, 1.0, 0.362], ["N", 0.1667, 0.1667, 0.362], ["N", 0.3333, 0.5, 0.362], ["N", 0.5, 0.8333, 0.362], ["N", 0.5, 0.3333, 0.362], ["N", 0.6667, 0.6667, 0.362], ["N", 0.8333, 1.0, 0.362], ["N", 0.6667, 0.1667, 0.362], ["N", 0.8333, 0.5, 0.362], ["N", 0.0, 0.8333, 0.362], ["N", 1.0, 0.3333, 0.362], ["H", 0.3333, 1.0, 0.3403], ["H", 0.1667, 0.1667, 0.3403], ["H", 0.3333, 0.5, 0.3403], ["H", 0.5, 0.8333, 0.3403], ["H", 0.6667, 0.6667, 0.3403], ["H", 0.6667, 0.1667, 0.3403], ["H", 0.8333, 0.5, 0.3403], ["H", 0.0, 0.8333, 0.3403], ["H", 1.0, 0.3333, 0.3403], ["Ga", 0.997, 0.4936, 0.002], ["Ga", 0.1644, 0.8253, 0.0008], ["Ga", 0.001, 0.9885, 0.9975], ["Ga", 0.1646, 0.3328, 0.0021], ["Ga", 0.3332, 0.6638, 0.9971], ["Ga", 0.3269, 0.1644, 0.9968], ["Ga", 0.4992, 0.4945, 0.003], ["Ga", 0.6634, 0.8264, 0.001], ["Ga", 0.5045, 0.9952, 0.9994], ["Ga", 0.6666, 0.3198, 0.9995], ["Ga", 0.8321, 0.6563, 0.0002], ["Ga", 0.8378, 0.1604, 0.003], ["N", 0.1672, 0.66, 0.014], ["N", 0.3343, 0.9992, 0.0107], ["N", 0.1618, 0.1605, 0.0128], ["N", 0.3339, 0.4993, 0.0142], ["N", 0.4974, 0.8272, 0.0139], ["N", 0.4986, 0.3233, 0.0123], ["N", 0.6675, 0.6614, 0.0144], ["N", 0.8353, 0.9895, 0.0131], ["N", 0.6683, 0.1588, 0.0148], ["N", 0.8284, 0.4897, 0.0144], ["N", 0.9977, 0.8254, 0.0141], ["N", 0.9997, 0.3305, 0.0155], ["Ga", 0.1676, 0.6659, 0.0551], ["Ga", 0.3339, 0.0006, 0.054], ["Ga", 0.1657, 0.1651, 0.0546], ["Ga", 0.3333, 0.5014, 0.0553], ["Ga", 0.499, 0.8322, 0.0549], ["Ga", 0.4998, 0.3309, 0.0546], ["Ga", 0.6675, 0.6666, 0.0555], ["Ga", 0.8342, 0.9978, 0.0549], ["Ga", 0.6666, 0.1659, 0.0556], ["Ga", 0.8324, 0.4988, 0.0554], ["Ga", 0.9993, 0.8326, 0.0551], ["Ga", 0.0003, 0.3336, 0.0562], ["N", 0.0, 0.5, 0.0688], ["N", 0.1667, 0.8333, 0.0688], ["N", 0.0, 0.0, 0.0688], ["N", 0.1667, 0.3333, 0.0688], ["N", 0.3333, 0.6667, 0.0688], ["N", 0.3333, 0.1667, 0.0688], ["N", 0.5, 0.5, 0.0688], ["N", 0.6667, 0.8333, 0.0688], ["N", 0.5, 0.0, 0.0688], ["N", 0.6667, 0.3333, 0.0688], ["N", 0.8333, 0.6667, 0.0688], ["N", 0.8333, 0.1667, 0.0688], ["Ga", 0.0, 0.5, 0.1104], ["Ga", 0.1667, 0.8333, 0.1104], ["Ga", 0.0, 0.0, 0.1104], ["Ga", 0.1667, 0.3333, 0.1104], ["Ga", 0.3333, 0.6667, 0.1104], ["Ga", 0.3333, 0.1667, 0.1104], ["Ga", 0.5, 0.5, 0.1104], ["Ga", 0.6667, 0.8333, 0.1104], ["Ga", 0.5, 0.0, 0.1104], ["Ga", 0.6667, 0.3333, 0.1104], ["Ga", 0.8333, 0.6667, 0.1104], ["Ga", 0.8333, 0.1667, 0.1104], ["N", 0.1667, 0.6667, 0.124], ["N", 0.3333, 1.0, 0.124], ["N", 0.1667, 0.1667, 0.124], ["N", 0.3333, 0.5, 0.124], ["N", 0.5, 0.8333, 0.124], ["N", 0.5, 0.3333, 0.124], ["N", 0.6667, 0.6667, 0.124], ["N", 0.8333, 1.0, 0.124], ["N", 0.6667, 0.1667, 0.124], ["N", 0.8333, 0.5, 0.124], ["N", 0.0, 0.8333, 0.124], ["N", 1.0, 0.3333, 0.124], ["Ga", 0.1667, 0.6667, 0.1656], ["Ga", 0.3333, 1.0, 0.1656], ["Ga", 0.1667, 0.1667, 0.1656], ["Ga", 0.3333, 0.5, 0.1656], ["Ga", 0.5, 0.8333, 0.1656], ["Ga", 0.5, 0.3333, 0.1656], ["Ga", 0.6667, 0.6667, 0.1656], ["Ga", 0.8333, 1.0, 0.1656], ["Ga", 0.6667, 0.1667, 0.1656], ["Ga", 0.8333, 0.5, 0.1656], ["Ga", 0.0, 0.8333, 0.1656], ["Ga", 1.0, 0.3333, 0.1656], ["N", 0.0, 0.5, 0.1792], ["N", 0.1667, 0.8333, 0.1792], ["N", 0.0, 0.0, 0.1792], ["N", 0.1667, 0.3333, 0.1792], ["N", 0.3333, 0.6667, 0.1792], ["N", 0.3333, 0.1667, 0.1792], ["N", 0.5, 0.5, 0.1792], ["N", 0.6667, 0.8333, 0.1792], ["N", 0.5, 0.0, 0.1792], ["N", 0.6667, 0.3333, 0.1792], ["N", 0.8333, 0.6667, 0.1792], ["N", 0.8333, 0.1667, 0.1792], ["Ga", 0.0, 0.5, 0.2208], ["Ga", 0.1667, 0.8333, 0.2208], ["Ga", 0.0, 0.0, 0.2208], ["Ga", 0.1667, 0.3333, 0.2208], ["Ga", 0.3333, 0.6667, 0.2208], ["Ga", 0.3333, 0.1667, 0.2208], ["Ga", 0.5, 0.5, 0.2208], ["Ga", 0.6667, 0.8333, 0.2208], ["Ga", 0.5, 0.0, 0.2208], ["Ga", 0.6667, 0.3333, 0.2208], ["Ga", 0.8333, 0.6667, 0.2208], ["Ga", 0.8333, 0.1667, 0.2208], ["N", 0.1667, 0.6667, 0.2344], ["N", 0.3333, 1.0, 0.2344], ["N", 0.1667, 0.1667, 0.2344], ["N", 0.3333, 0.5, 0.2344], ["N", 0.5, 0.8333, 0.2344], ["N", 0.5, 0.3333, 0.2344], ["N", 0.6667, 0.6667, 0.2344], ["N", 0.8333, 1.0, 0.2344], ["N", 0.6667, 0.1667, 0.2344], ["N", 0.8333, 0.5, 0.2344], ["N", 0.0, 0.8333, 0.2344], ["N", 1.0, 0.3333, 0.2344], ["H", 0.3333, 1.0, 0.2561], ["H", 0.1667, 0.1667, 0.2561], ["H", 0.3333, 0.5, 0.2561], ["H", 0.5, 0.8333, 0.2561], ["H", 0.6667, 0.6667, 0.2561], ["H", 0.6667, 0.1667, 0.2561], ["H", 0.8333, 0.5, 0.2561], ["H", 0.0, 0.8333, 0.2561], ["H", 1.0, 0.3333, 0.2561], ["O", 0.5418, 0.2354, 0.8188], ["B", 0.051, 0.8974, 0.892], ["Al", 0.9849, 0.7792, 0.9434], ["Al", 0.2073, 0.3134, 0.7185], ["O", 0.3037, 0.515, 0.6471], ["O", 0.5852, 0.9828, 0.7322], ["O", 0.3672, 0.4069, 0.913], ["O", 0.5101, 0.0666, 0.6341], ["Al", 0.3405, 0.0846, 0.7215], ["B", 0.6782, 0.5397, 0.7727], ["O", 0.1847, 0.5406, 0.9209], ["B", 0.6905, 0.7061, 0.8079], ["O", 0.3044, 0.0883, 0.6846], ["Al", 0.4459, 0.6603, 0.7176], ["O", 0.818, 0.9027, 0.8754], ["B", 0.0934, 0.6979, 0.7948], ["O", 0.539, 0.4768, 0.7614], ["O", 0.8659, 0.5849, 0.6777], ["O", 0.3985, 0.9251, 0.6825], ["O", 0.8004, 0.1313, 0.6337], ["O", 0.1046, 0.4025, 0.826], ["Al", 0.3689, 0.2033, 0.8205], ["Al", 0.1614, 0.5156, 0.8584], ["Al", 0.8207, 0.4679, 0.9459], ["O", 0.0178, 0.6005, 0.816], ["B", 0.3191, 0.6339, 0.9291], ["O", 0.1581, 0.6925, 0.6739], ["N", 0.3055, 0.2261, 0.7359], ["O", 0.3296, 0.1501, 0.7846], ["Al", 0.6521, 0.1777, 0.8404], ["Al", 0.1466, 0.0895, 0.9336], ["Al", 0.6102, 0.8552, 0.8228], ["O", 0.7552, 0.132, 0.8679], ["B", 0.9757, 0.3791, 0.707], ["Al", 0.9338, 0.4888, 0.6599], ["O", 0.8666, 0.9421, 0.7423], ["B", 0.8549, 0.7011, 0.6856], ["O", 0.7715, 0.8129, 0.827], ["Al", 0.754, 0.1083, 0.7951], ["Al", 0.654, 0.6424, 0.95], ["Al", 0.0116, 0.2774, 0.9405], ["O", 0.1288, 0.7839, 0.9632], ["O", 0.5615, 0.0021, 0.9621], ["Al", 0.7196, 0.1403, 0.944], ["O", 0.0726, 0.1848, 0.9226], ["N", 0.5207, 0.7695, 0.6864], ["O", 0.3071, 0.1068, 0.8523], ["Al", 0.9386, 0.9801, 0.704], ["O", 0.7011, 0.9244, 0.7881], ["B", 0.2687, 0.1928, 0.7659], ["Al", 0.1288, 0.7763, 0.8411], ["Al", 0.3473, 0.0108, 0.6543], ["N", 0.179, 0.014, 0.9008], ["Al", 0.1526, 0.3809, 0.6608], ["Al", 0.6789, 0.4545, 0.876], ["N", 0.7937, 0.2806, 0.8142], ["Al", 0.418, 0.6884, 0.6531], ["O", 0.5655, 0.485, 0.6353], ["N", 0.5739, 0.5322, 0.8661], ["O", 0.2983, 0.1336, 0.6348], ["O", 0.5598, 0.8401, 0.8609], ["Al", 0.7034, 0.9695, 0.8827], ["O", 0.4943, 0.4958, 0.9634], ["N", 0.5266, 0.1717, 0.7314], ["Al", 0.6847, 0.1837, 0.648], ["O", 0.9351, 0.8186, 0.9086], ["O", 0.6602, 0.1428, 0.6838], ["O", 0.6988, 0.3, 0.9605], ["O", 0.2938, 0.6756, 0.7227], ["O", 0.026, 0.1037, 0.8309], ["O", 0.2286, 0.3034, 0.6816], ["O", 0.7856, 0.4558, 0.9087], ["N", 0.744, 0.6834, 0.7821], ["O", 0.653, 0.6535, 0.9135], ["Al", 0.5673, 0.9604, 0.6953], ["O", 0.5854, 0.7704, 0.6343], ["Al", 0.2138, 0.1554, 0.6651], ["O", 0.9328, 0.8132, 0.7011], ["O", 0.3402, 0.5508, 0.8632], ["O", 0.661, 0.9877, 0.9182], ["O", 0.6669, 0.2936, 0.8692], ["O", 0.851, 0.3595, 0.7175], ["Al", 0.9153, 0.072, 0.6497], ["O", 0.7301, 0.4541, 0.7749], ["O", 0.8681, 0.1659, 0.9648], ["O", 0.5527, 0.7153, 0.7482], ["Al", 0.3886, 0.7346, 0.8742], ["N", 0.9724, 0.4451, 0.868], ["O", 0.2841, 0.5182, 0.771], ["O", 0.1925, 0.8551, 0.636], ["N", 0.3352, 0.7017, 0.9572], ["N", 0.0043, 0.3871, 0.6771], ["O", 0.6007, 0.395, 0.698], ["B", 0.2059, 0.0276, 0.8701], ["O", 0.3147, 0.7374, 0.6324], ["Al", 0.7228, 0.8241, 0.762], ["O", 0.0355, 0.6692, 0.9195], ["O", 0.1503, 0.1996, 0.775], ["Al", 0.9327, 0.9411, 0.8444], ["Al", 0.9501, 0.4211, 0.8272], ["Al", 0.101, 0.2511, 0.8097], ["Al", 0.5318, 0.8442, 0.9413], ["Al", 0.443, 0.5061, 0.8389], ["O", 0.0385, 0.1536, 0.721], ["O", 0.6394, 0.7892, 0.9618], ["Al", 0.3279, 0.3677, 0.9473], ["N", 0.2228, 0.7097, 0.8612], ["O", 0.3301, 0.3429, 0.8223], ["N", 0.1174, 0.6722, 0.7655], ["N", 0.4392, 0.707, 0.9107], ["O", 0.0366, 0.0467, 0.6707], ["Al", 0.8211, 0.2947, 0.8855], ["O", 0.0282, 0.9544, 0.9586], ["Al", 0.2602, 0.7913, 0.702], ["O", 0.0819, 0.2439, 0.6339], ["N", 0.2304, 0.8935, 0.7311], ["N", 0.0659, 0.8912, 0.8603], ["B", 0.1792, 0.7192, 0.6446], ["O", 0.8438, 0.6224, 0.8691], ["Al", 0.4806, 0.3838, 0.7273], ["Al", 0.1372, 0.6409, 0.9455], ["B", 0.1742, 0.7953, 0.7506], ["O", 0.3904, 0.4793, 0.7179], ["N", 0.8137, 0.632, 0.9595], ["O", 0.7936, 0.9708, 0.6808], ["O", 0.9316, 0.1814, 0.784], ["O", 0.6536, 0.148, 0.77], ["Al", 0.7729, 0.7248, 0.8851], ["Al", 0.4766, 0.5577, 0.8959], ["O", 0.7255, 0.6734, 0.674], ["O", 0.0476, 0.5917, 0.6315], ["Al", 0.9534, 0.5761, 0.8891], ["O", 0.0887, 0.4044, 0.727], ["Al", 0.6687, 0.482, 0.6626], ["O", 0.8679, 0.9232, 0.6271], ["Al", 0.9829, 0.1145, 0.7563], ["Al", 0.6679, 0.2935, 0.7908], ["Al", 0.6726, 0.2791, 0.7078], ["O", 0.8623, 0.2696, 0.9205], ["Al", 0.6799, 0.8015, 0.6668], ["O", 0.2957, 0.1961, 0.9579], ["Al", 0.4596, 0.5815, 0.775], ["B", 0.5819, 0.0928, 0.7447], ["N", 0.7425, 0.3708, 0.642], ["O", 0.9848, 0.4924, 0.9621], ["Al", 0.1817, 0.5562, 0.7496], ["N", 0.5354, 0.6531, 0.8114], ["O", 0.158, 0.8308, 0.8053], ["O", 0.1741, 0.3646, 0.9633], ["O", 0.6102, 0.0174, 0.8221]]}, "definitions": "The barrier for holes is the channel's valence edge less the insulator's, and that for electrons is the insulator's conduction edge less the channel's. By our own rule, the glass's valence edge passes over one filled level for every 20 anions, which in oxides usually puts it 0.2 to 0.7 eV under the highest, and with nitrogen can put it further. Its conduction edge passes over up to as many empty levels that are spread over fewer than ten atoms.", "run_times": ["r²SCAN and HSE06 on the channel's crystal (4 atoms): 11 s on 16 vCPUs (Intel Xeon).", "melt, quench and vibrations of the glass with PET-MAD, 6 runs (130 atoms): 2,277 to 3,212 s each on 4 vCPUs (AMD EPYC).", "r²SCAN relaxation of the glass in the DFT code, 6 runs (130 atoms): 185 to 742 s each on 16 vCPUs (Intel Xeon).", "levels of the glass in the DFT code, once with HSE06 and twice with dielectric-dependent PBE0, 6 runs (130 atoms): 253 to 507 s each on 16 vCPUs (Intel Xeon).", "melt and quench of the insulator on the channel with PET-MAD, 10 runs (318 atoms): 1,314 to 1,953 s each on 16 vCPUs (AMD EPYC, Intel Xeon).", "r²SCAN relaxation of the stack in the DFT code, 10 runs (408 atoms): 375 to 2,450 s each on 16 vCPUs (Intel Xeon)."]}